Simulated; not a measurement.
{"series": "decomposition of an adsorbed fragment, as the reaction changes (crystal: Ge; face: (001)-2×1; cover of the other sites: none; other atom's group: Cl; strain: strained by −3.0% in its plane; at the two atoms of one dimer (Ge–SiH₂Cl and Ge–Cl))", "what_changes": "the reaction", "about": "These values are gathered from the members' own records, and the series may have further members that aren't given here. A pair of members is compared in the methods that have both. The methods disagree on it if two put it in opposite orders, each by more than any stated margin, and it's otherwise too close to tell if one is within that margin. Signs are counted likewise. A percentage is null where the mean size is within the margin. Agreement between methods doesn't show that they're right.", "quantities": [{"quantity": "the reaction energy, in eV", "methods_and_checks": ["Plane-wave PAW DFT on slabs in the DFT code, with no zero-point terms. A learned potential proposed the structures, r²SCAN+rVV10 converged them, and any other method is a single point on those. This sort of step missed our check against measurements. Against a barrier that we estimated from the measured lifetime of SiH₃ on Si(001) and an assumed prefactor, with zero-point terms added and the lowest of our mechanisms, r²SCAN+rVV10 was 0.34 eV too low (36% of its size). On the same structures the error was 0.34 eV (37%) in HSE06-D3(BJ), 0.53 eV (56%) in rev-vdW-DF2, 0.40 eV (43%) in RPBE. RPBE has no dispersion term, so can put a state that dispersion binds, as it does a large adsorbed molecule, far too high. The methods' agreement is therefore also counted without it."], "members": [{"member": "SiH₂Cl* → SiHCl* + H*", "note": "Its own record lists a doubt.", "r²SCAN+rVV10": -0.3, "HSE06-D3(BJ)": -0.24, "rev-vdW-DF2": -0.1, "RPBE": -0.13}, {"member": "SiH₂Cl* → SiH₂* + Cl*", "note": "Its own record lists a doubt.", "r²SCAN+rVV10": -0.05, "HSE06-D3(BJ)": -0.01, "rev-vdW-DF2": 0.08, "RPBE": 0.09}], "agreement": {"margin": 0.03, "all methods but RPBE": {"on_each_member's_sign": {"agree": 1, "disagree": 1}, "on_each_pair's_order": {"agree": 1, "disagree": 0}}, "all methods": {"on_each_member's_sign": {"agree": 1, "disagree": 1}, "on_each_pair's_order": {"agree": 1, "disagree": 0}}, "HSE06-D3(BJ) against r²SCAN+rVV10": {"on_each_member's_sign": {"agree": 1, "disagree": 0, "too_close_to_tell": 1}, "on_each_pair's_order": {"agree": 1, "disagree": 0}, "mean_difference": 0.05, "mean_absolute_difference_as_percent_of_the_mean_size": 28.6, "mean_absolute_difference_in_changes_between_members_as_percent_of_their_mean_size": 8.0}, "rev-vdW-DF2 against r²SCAN+rVV10": {"on_each_member's_sign": {"agree": 1, "disagree": 1}, "on_each_pair's_order": {"agree": 1, "disagree": 0}, "mean_difference": 0.165, "mean_absolute_difference_as_percent_of_the_mean_size": 94.3, "mean_absolute_difference_in_changes_between_members_as_percent_of_their_mean_size": 28.0}, "RPBE against r²SCAN+rVV10": {"on_each_member's_sign": {"agree": 1, "disagree": 1}, "on_each_pair's_order": {"agree": 1, "disagree": 0}, "mean_difference": 0.155, "mean_absolute_difference_as_percent_of_the_mean_size": 88.6, "mean_absolute_difference_in_changes_between_members_as_percent_of_their_mean_size": 12.0}}}]}